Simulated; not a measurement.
{"formula": "CaFe5O7", "space_group": "Cmcm", "property": "orbital make-up of the electronic states", "method": {"name": "r²SCAN+U (U = 2.5 eV on Fe), with Löwdin's projections of the states", "program": "our DFT code", "known_error": "In our tests on eleven compounds of Cr to Ni, VASP's U, which acts on other orbitals than our DFT code's, gave the d states 1 to 9 points more of the valence edge, in one made the lowest empty state another band's, and moved the d states' centre up by up to 0.4 eV and the anion's p down by up to 0.6 in the five where those were compared, while another choice of orbitals often changes a share by 10 to 60% of itself."}, "notes": ["Our DFT code projects the states on free atoms' orbitals, made orthogonal by Löwdin's method, and our own script averages over energy, so counts and shares are approximate.", "A shell's centre is the mean energy of the middle 80% of its filled states, over all its element's atoms, and its marks are the means around their 10% and 90% points. Its count includes its share of the bonds, so a formally empty shell has one too.", "What a shell has below the lowest energy that is counted, as in the 2s bands of N, O and F, is left out, so its count can be short.", "Energies are from the valence-band top, and states are counted down to −12 eV. A shell may have gaps between its marks, so its centre is a mean and needn't be a level. Weight in a distant band can pull a mark far out, and the centre too.", "The U lowers the filled states of the shell that it acts on and raises the empty ones, so these figures depend on its size.", "The shares of the highest filled and the lowest empty state are means over any states that are degenerate with them. Those within 0.3 eV can differ, since a flatter band nearby can outweigh that state.", "The rest of the states lies in shells that aren't named, such as most elements' outer s, or in no orbital, as between the atoms. Most metals' empty p shells aren't projected on, so their neighbours' counts and shares take in part of that weight.", "The empty d shell of Ca is projected on for the shares, and not for the counts.", "The d shell of Ca is wide enough to take in part of the neighbours' states, so its weight in the filled states can be too high.", "The remaining notes are on the crystal's structure and ground state.", "In our tests on oxides, the gap in r²SCAN with a U missed measured ones by 0.5 eV on average, and was about as often too wide as too narrow.", "r²SCAN+U can choose the wrong magnetic order, or give one to a crystal that really has none."], "caution": "The crystal's structure or ground state is in some doubt; see the notes after the results.", "structure": {"cell": {"a": 3.066, "b": 9.988, "c": 18.232}, "sites": [["Ca", "4c", 0, 0.2266, 0.25], ["Fe", "4a", 0, 0, 0], ["Fe", "8f", 0, 0.2677, 0.5756], ["Fe", "8f", 0, 0.4743, 0.1561], ["O", "4c", 0, 0.5584, 0.25], ["O", "8f", 0, 0.0977, 0.0983], ["O", "8f", 0, 0.1723, 0.6654], ["O", "8f", 0, 0.3519, 0.0319]], "relaxed_in": "r²SCAN+U (U = 2.5 eV on Fe)", "starting_structure": "a calculated one from the Materials Project"}, "values": {"filled_shells": {"Fe 3d": {"electrons_per_atom": 6.0, "centre_eV": -4.81, "lower_mark_eV": -7.9, "upper_mark_eV": -1.0}, "O 2p": {"electrons_per_atom": 5.2, "centre_eV": -4.05, "lower_mark_eV": -6.7, "upper_mark_eV": -1.8}}, "shares_within_0.3_eV_of_the_valence_band_top_percent": {"Fe 3d": 87, "O 2p": 11, "Ca 3d": 1, "the rest": 1}, "shares_within_0.3_eV_of_the_conduction_band_bottom_percent": {"Fe 3d": 90, "O 2p": 8, "the rest": 2}, "shares_of_the_highest_filled_state_percent": {"Fe 3d": 84, "O 2p": 14, "Ca 3d": 1, "the rest": 1}, "shares_of_the_lowest_empty_state_percent": {"Fe 3d": 92, "O 2p": 6, "the rest": 1}}, "ground_state": {"method": "r²SCAN+U", "program": "our DFT code", "energy_above_hull_meV_per_atom": 25, "magnetic_order": "antiferromagnetic"}, "notes_on_the_results": {"notes": ["The remaining notes are on the crystal's structure and ground state.", "Another structure of this formula, one from the Materials Project in space group P2_1/m, lies 17 meV per atom below the crystal.", "The lowest calculated mixture of competing phases rests on the fitted energy of Fe, with which that metal's compounds are usually off by 0.1 eV for each of its atoms, and seldom by over 0.3. Alloys and other metal-rich compounds of Fe are left out in r²SCAN+U, and one of them might lower the mixture.", "In its magnetic order, a distortion shifts atoms by up to 0.01 Å, which is averaged out in the structure that is given.", "The electrons with a U may settle in several states, and this is the lowest that a search found in this cell."]}, "run_times": {"this_property": ["Our DFT code, r²SCAN+U single point with density of states, 2 runs (52 atoms, 75 k-points, 330-point k-mesh for the density of states, spin-polarised): 7.5 to 8.3 min each on 16 vCPUs (AMD EPYC).", "Of these, the runs added for the analysis of the shells (methods run: r²SCAN+U) used 2.0 vCPU-hours.", "Of these, the runs added for the analysis of the band edges (methods run: r²SCAN+U) used 2.2 vCPU-hours.", "A calculation may also rest on runs that weren't added for it."]}}